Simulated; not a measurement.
{"formula": "Sb2S3", "space_group": "C2/m", "property": "infrared spectrum", "method": {"name": "r²SCAN+rVV10, from the harmonic vibrations at Γ and the Born charges, with the response to a field in r²SCAN", "program": "dft", "known_error": "In our tests of r²SCAN on 200 measured infrared and Raman lines of 41 crystals, half of the frequencies were within 1.6% and nine in ten within 7%, soft ones worst, but no intensity was compared with a measurement."}, "notes": ["By symmetry, the optical modes are 10Ag + 5Bg, seen in Raman spectra alone; and 4Au + 8Bu, seen in infrared spectra alone.", "Only a few kinds of bond are examined in naming a mode's motion, so it may also stretch others.", "The lines are at their harmonic, transverse frequencies. Stability away from Γ wasn't calculated. Intensities are areas, averaged over directions and for a mole of the formula as it's written. A relative one has the largest as 100, and is null where symmetry forbids the line. Brackets give the direction of the field that is absorbed. Only the main shares of the kinetic energy are given.", "The values leave out spin–orbit coupling.", "The remaining notes are on the crystal's structure and ground state.", "The gap in r²SCAN+rVV10 is typically 20 to 30% too narrow, by our tests."], "caution": "The crystal's structure or ground state is in some doubt; see the notes after the results.", "values": {"infrared_active_lines": 12, "strongest_line_cm-1": 123, "its_intensity_km_per_mol": 1295, "total_intensity_km_per_mol": 2907, "highest_polar_longitudinal_frequency_cm-1": 352, "lines": [{"frequency_cm-1": 38, "symmetry": "Bg", "relative_intensity": null, "raman_active": true, "kinetic_energy": "Sb 97%"}, {"frequency_cm-1": 44, "symmetry": "Ag", "relative_intensity": null, "raman_active": true, "kinetic_energy": "Sb 80%, S 20%"}, {"frequency_cm-1": 44, "symmetry": "Au (∥ b)", "relative_intensity": 15, "raman_active": false, "kinetic_energy": "Sb 91%"}, {"frequency_cm-1": 50, "symmetry": "Bg", "relative_intensity": null, "raman_active": true, "kinetic_energy": "Sb 85%, S 15%"}, {"frequency_cm-1": 55, "symmetry": "Bu (⊥ b)", "relative_intensity": 0, "raman_active": false, "kinetic_energy": "Sb 79%, S 21%"}, {"frequency_cm-1": 58, "symmetry": "Ag", "relative_intensity": null, "raman_active": true, "kinetic_energy": "Sb 81%, S 19%"}, {"frequency_cm-1": 101, "symmetry": "Bu (⊥ b)", "relative_intensity": 9, "raman_active": false, "kinetic_energy": "S 54%, Sb 46%"}, {"frequency_cm-1": 104, "symmetry": "Ag", "relative_intensity": null, "raman_active": true, "kinetic_energy": "Sb 80%, S 20%"}, {"frequency_cm-1": 123, "symmetry": "Au (∥ b)", "relative_intensity": 100, "raman_active": false, "kinetic_energy": "S 76%, Sb 24%", "motion": "stretches Sb–S"}, {"frequency_cm-1": 124, "symmetry": "Bu (⊥ b)", "relative_intensity": 0, "raman_active": false, "kinetic_energy": "S 58%, Sb 42%"}, {"frequency_cm-1": 126, "symmetry": "Ag", "relative_intensity": null, "raman_active": true, "kinetic_energy": "Sb 83%, S 17%"}, {"frequency_cm-1": 131, "symmetry": "Ag", "relative_intensity": null, "raman_active": true, "kinetic_energy": "S 90%"}, {"frequency_cm-1": 185, "symmetry": "Ag", "relative_intensity": null, "raman_active": true, "kinetic_energy": "S 96%", "motion": "stretches Sb–S"}, {"frequency_cm-1": 189, "symmetry": "Bg", "relative_intensity": null, "raman_active": true, "kinetic_energy": "S 99%", "motion": "stretches Sb–S"}, {"frequency_cm-1": 206, "symmetry": "Bu (⊥ b)", "relative_intensity": 27, "raman_active": false, "kinetic_energy": "S 82%, Sb 18%", "motion": "stretches Sb–S"}, {"frequency_cm-1": 207, "symmetry": "Au (∥ b)", "relative_intensity": 2, "raman_active": false, "kinetic_energy": "S 100%", "motion": "stretches Sb–S"}, {"frequency_cm-1": 207, "symmetry": "Bg", "relative_intensity": null, "raman_active": true, "kinetic_energy": "S 97%", "motion": "stretches Sb–S"}, {"frequency_cm-1": 230, "symmetry": "Bg", "relative_intensity": null, "raman_active": true, "kinetic_energy": "S 87%", "motion": "stretches Sb–S"}, {"frequency_cm-1": 234, "symmetry": "Au (∥ b)", "relative_intensity": 27, "raman_active": false, "kinetic_energy": "S 88%", "motion": "stretches Sb–S"}, {"frequency_cm-1": 248, "symmetry": "Bu (⊥ b)", "relative_intensity": 18, "raman_active": false, "kinetic_energy": "S 84%, Sb 16%", "motion": "stretches Sb–S"}, {"frequency_cm-1": 261, "symmetry": "Ag", "relative_intensity": null, "raman_active": true, "kinetic_energy": "S 85%", "motion": "stretches Sb–S"}, {"frequency_cm-1": 283, "symmetry": "Bu (⊥ b)", "relative_intensity": 14, "raman_active": false, "kinetic_energy": "S 81%, Sb 19%", "motion": "stretches Sb–S"}, {"frequency_cm-1": 294, "symmetry": "Ag", "relative_intensity": null, "raman_active": true, "kinetic_energy": "S 84%, Sb 16%", "motion": "stretches Sb–S"}, {"frequency_cm-1": 315, "symmetry": "Bu (⊥ b)", "relative_intensity": 3, "raman_active": false, "kinetic_energy": "S 84%, Sb 16%", "motion": "stretches Sb–S"}, {"frequency_cm-1": 317, "symmetry": "Ag", "relative_intensity": null, "raman_active": true, "kinetic_energy": "S 87%", "motion": "stretches Sb–S"}, {"frequency_cm-1": 332, "symmetry": "Ag", "relative_intensity": null, "raman_active": true, "kinetic_energy": "S 82%, Sb 18%", "motion": "stretches Sb–S"}, {"frequency_cm-1": 340, "symmetry": "Bu (⊥ b)", "relative_intensity": 9, "raman_active": false, "kinetic_energy": "S 78%, Sb 22%", "motion": "stretches Sb–S"}]}, "structure": {"cell": {"a": 14.374, "b": 3.793, "c": 9.482, "beta": 97.82}, "sites": [["Sb", "4i", 0.0068, 0, 0.2928], ["Sb", "4i", 0.2461, 0, 0.6832], ["S", "4i", 0.1509, 0, 0.1715], ["S", "4i", 0.3533, 0, 0.5034], ["S", "4i", 0.4301, 0, 0.1468]], "relaxed_in": "r²SCAN+rVV10", "starting_structure": "a guess, made by putting other elements into another crystal's structure, and relaxing or resizing it with learned potentials"}, "ground_state": {"method": "r²SCAN+rVV10", "program": "dft", "energy_above_hull_meV_per_atom": 41, "magnetic_order": "none"}, "notes_on_the_results": {"notes": ["The Born charges, as means over directions and each element's atoms, are 3.69 for Sb and −2.46 for S. A line's dipole needn't follow from the mean Born charges, since their principal values run from 1.02 to 6.45 for Sb and from −4.41 to −0.64 for S.", "The remaining notes are on the crystal's structure and ground state.", "Started from a learned potential's guess instead, DFT relaxes the crystal into another form, with space group C2/m and 24.91 Å³ per atom, which is 13 meV per atom lower.", "The crystal lies 41 meV per atom above another structure of this formula, one from the Materials Project in space group Pnma."]}, "run_times": {"this_property": ["r²SCAN+rVV10 finite-difference Γ-point phonons with their ground state, 2 runs (10 atoms): 76 s (108 k-points) and 3.1 min (432 k-points) on 16 vCPUs (AMD EPYC).", "r²SCAN DFPT permittivity and Born charges with their ground state (10 atoms, 108 k-points, further k-points of its own for the field's response): 33 s on 16 vCPUs (AMD EPYC).", "Together these used 79 vCPU-minutes."]}}